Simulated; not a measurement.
{"formula": "C6H18Cl2N2O4", "space_group": "P1", "property": "relaxed structure and formation energy", "method": {"name": "r²SCAN+rVV10", "program": "dft", "known_error": "On molecular and organic crystals with hydrogen in our tests, none with a Hubbard U, it put 14 formation energies 0.1 eV per atom below their measured enthalpies, and made volumes 5% too small, on average. Its competing phases and elements may have used any of our builds. Put on one zero, their energies agreed within 0.13 meV per atom in nine of ten, but about one magnetic run in fifty ended in another state."}, "notes": ["A learned potential took the relaxation's first steps, and DFT finished it. No distortion of lower symmetry was looked for, except any that an order of spins or orbitals brings, so the crystal may be unstable against one.", "The hull is built from a list of measured and predicted phases of these elements, in the same method. Most of those were relaxed by a learned potential and then loosely by DFT, which in a few left the potential's cell as it was.", "The formation energy leaves out zero-point energy, which matters with so much hydrogen, and in our tests those of compounds rich in N–H bonds lay 0.06 to 0.19 eV per atom below their measured enthalpies.", "The cohesive energy is relative to free atoms, and not to free molecules.", "An organic compound can lie far above the hull and still keep, since its bonds change only over high barriers.", "The groups are judged by their atoms' distances, and leave out bonds to metals.", "A label such as C1 counts that element's sites, in the structure's order.", "The formation energy is relative to graphite, H₂ molecules, O₂ molecules, N₂ molecules and Cl₂ molecules.", "Our list of phases has no other structure of this formula, so none was compared.", "In a crystal of molecules, the gap in r²SCAN+rVV10 was typically 35 to 45% narrower than by G₀W₀ in our tests."], "structure": {"cell": {"a": 5.407, "b": 7.357, "c": 7.958, "alpha": 79.45, "beta": 72.36, "gamma": 69.53}, "sites": [["C", "1a", 0, 0, 0], ["C", "1a", 0.0113, 0.1223, 0.8224], ["C", "1a", 0.286, 0.9007, 0.0244], ["C", "1a", 0.4772, 0.488, 0.5917], ["C", "1a", 0.7304, 0.237, 0.7924], ["C", "1a", 0.7551, 0.3714, 0.6228], ["H", "1a", 0.1219, 0.2241, 0.8152], ["H", "1a", 0.1298, 0.023, 0.7193], ["H", "1a", 0.2077, 0.3286, 0.3372], ["H", "1a", 0.2442, 0.4592, 0.1665], ["H", "1a", 0.3138, 0.7115, 0.4177], ["H", "1a", 0.346, 0.5714, 0.7039], ["H", "1a", 0.377, 0.3924, 0.5693], ["H", "1a", 0.6123, 0.6957, 0.9419], ["H", "1a", 0.6029, 0.3282, 0.9008], ["H", "1a", 0.608, 0.7181, 0.4438], ["H", "1a", 0.6123, 0.5579, 0.3181], ["H", "1a", 0.6245, 0.1367, 0.786], ["H", "1a", 0.6377, 0.1889, 0.1576], ["H", "1a", 0.8571, 0.4731, 0.632], ["H", "1a", 0.8565, 0.0361, 0.2687], ["H", "1a", 0.9049, 0.1351, 0.4918], ["H", "1a", 0.9202, 0.2337, 0.142], ["H", "1a", 0.9045, 0.8888, 0.0085], ["O", "1a", 0.3421, 0.3862, 0.2549], ["O", "1a", 0.3697, 0.9481, 0.1303], ["O", "1a", 0.4289, 0.7628, 0.9165], ["O", "1a", 0.9234, 0.266, 0.4721], ["N", "1a", 0.5058, 0.6275, 0.4316], ["N", "1a", 0.8438, 0.121, 0.1501], ["Cl", "1a", 0.8629, 0.8566, 0.5078], ["Cl", "1a", 0.9368, 0.5317, 0.0228]], "relaxed_in": "r²SCAN+rVV10", "before_relaxation": {"source": "a measured one from the Crystallography Open Database", "space_group": "P1", "cell": {"a": 5.449, "b": 7.396, "c": 8.134, "alpha": 79.38, "beta": 73.19, "gamma": 69.54}, "sites": [["C", "1a", 0, 0, 0], ["C", "1a", 0.0082, 0.1245, 0.8264], ["C", "1a", 0.2851, 0.9038, 0.0254], ["C", "1a", 0.4734, 0.49, 0.5994], ["C", "1a", 0.7279, 0.2369, 0.7952], ["C", "1a", 0.7505, 0.3722, 0.6293], ["H", "1a", 0.1109, 0.2303, 0.8225], ["H", "1a", 0.1299, 0.0263, 0.7245], ["H", "1a", 0.2229, 0.3343, 0.3375], ["H", "1a", 0.2499, 0.4573, 0.1755], ["H", "1a", 0.3049, 0.7213, 0.4235], ["H", "1a", 0.3579, 0.5683, 0.7065], ["H", "1a", 0.3729, 0.3863, 0.5915], ["H", "1a", 0.5939, 0.7053, 0.9475], ["H", "1a", 0.6019, 0.3253, 0.9025], ["H", "1a", 0.6019, 0.7203, 0.4475], ["H", "1a", 0.6029, 0.5533, 0.3295], ["H", "1a", 0.6289, 0.1373, 0.7855], ["H", "1a", 0.6309, 0.1803, 0.1535], ["H", "1a", 0.8539, 0.4673, 0.6385], ["H", "1a", 0.8639, 0.0363, 0.2685], ["H", "1a", 0.8799, 0.1313, 0.5035], ["H", "1a", 0.9049, 0.2443, 0.1435], ["H", "1a", 0.9149, 0.8883, 0.0085], ["O", "1a", 0.3391, 0.3811, 0.2636], ["O", "1a", 0.3652, 0.9512, 0.1302], ["O", "1a", 0.4294, 0.7689, 0.9204], ["O", "1a", 0.912, 0.2685, 0.4824], ["N", "1a", 0.4991, 0.6268, 0.4396], ["N", "1a", 0.8419, 0.1191, 0.1473], ["Cl", "1a", 0.8626, 0.8584, 0.5015], ["Cl", "1a", 0.9301, 0.5312, 0.0326]]}}, "values": {"formation_energy_eV_per_atom": -0.578, "energy_above_hull_meV_per_atom": 107, "cohesive_energy_eV_per_atom": 4.08, "band_gap_eV": 5.4, "gap_is_direct": false, "least_direct_gap_eV": 5.41, "density_g_per_cm3": 1.49, "volume_Å3_per_atom": 8.8, "magnetic_order": "none", "covalent_groups_of_non_metals_per_formula_unit": {"C6H16N2O3": 1, "H2O": 1}, "dimensions_of_bonding": 0, "is_polar": true, "nearest_neighbours_Å": {"H–O": 0.98, "H–N": 1.03, "C–H": 1.09, "C–O": 1.22, "H–Cl": 1.97}, "neighbours": {"C1": "1 H at 1.09 Å, 1 N at 1.48 Å and 2 C at 1.52 and 1.53 Å", "C2 and C5": "2 H at 1.09 to 1.10 Å (108° apart) and 2 C at 1.52 to 1.53 Å (C–C–C 111 to 114°)", "C3": "2 O at 1.22 and 1.32 Å (125° apart) and 1 C at 1.52 Å", "C4": "2 H at 1.09 Å (109° apart), 1 N at 1.49 Å and 1 C at 1.52 Å (N–C–C 111°)", "C6": "1 H at 1.10 Å, 1 O at 1.43 Å and 2 C at 1.52 Å", "H1, H2, H6, H7, H9, H12, H14 and H18": "1 C at 1.09 to 1.10 Å", "H3": "1 O at 0.98 Å, facing 1 O at 1.74 Å (O–H···O 169°)", "H4 and H16": "1 O at 0.98 Å, facing 1 Cl at 2.12 to 2.16 Å (O–H···Cl 155 to 174°)", "H5, H10, H15 and H17": "1 N at 1.03 to 1.04 Å, facing 1 Cl at 2.11 to 2.24 Å (N–H···Cl 148 to 176°)", "H8": "1 O at 1.01 Å, facing 1 Cl at 1.97 Å (O–H···Cl 169°)", "H11": "1 N at 1.03 Å, facing 1 Cl at 2.46 Å (N–H···Cl 152°)", "H13": "1 N at 1.04 Å, facing 1 O at 1.82 Å (N–H···O 143°)", "O1": "2 H at 0.98 Å (102° apart)", "O2": "1 C at 1.22 Å", "O3 and O4": "1 H at 0.98 to 1.01 Å and 1 C at 1.32 to 1.43 Å", "N1 and N2": "3 H at 1.03 to 1.04 Å and 1 C at 1.48 to 1.49 Å", "Cl1": "2 H at 2.11 and 2.12 Å (61° apart)", "Cl2": "1 H at 1.97 Å"}, "lowest_mixture_of_other_formulas": [{"formula": "H2O", "space_group": "R-3", "share_of_atoms": 0.375, "formation_energy_eV_per_atom": -1.067, "structure_is_from": "the Materials Project"}, {"formula": "NH4Cl", "space_group": "P-43m", "share_of_atoms": 0.375, "formation_energy_eV_per_atom": -0.706, "structure_is_from": "the Materials Project"}, {"formula": "C", "share_of_atoms": 0.172}, {"formula": "CH4", "space_group": "I-43m", "share_of_atoms": 0.078, "formation_energy_eV_per_atom": -0.258, "structure_is_from": "the Materials Project"}], "energy_above_that_mixture_meV_per_atom": 107}, "measured": ["Measured at 100 K: a = 5.449 Å, b = 7.396 Å, c = 8.134 Å, α = 79.38°, β = 73.19° and γ = 69.54° (Jha et al., Acta Crystallographica B, 2020; COD 2022027). The relaxed volume is 3.8% smaller. In the measured cell, the relaxed fractional coordinates put every atom but H within 0.08 Å of its measured place, and every H within 0.15 Å. A measured place of H is often rough, above all where it was found with X-rays, which hardly see H and put it too near the atom that it is bonded to.", "Measured: volume 9.15 Å³/atom (100 K, diffraction)."], "notes_on_the_results": {"notes": ["The strongest bonds, judged by their lengths, form separate C₆H₁₆O₃N₂ and H₂O groups and single Cl atoms, and the shortest contact between those is H–O at 1.74 Å. Between atoms other than H it is O–O at 2.71 Å.", "The relaxed crystal is itself among the listed phases, and the Materials Project or the COD lists a sample in its space group.", "No moments survive from a start with parallel spins.", "The band gap is indirect, from the zone-boundary point k = (0.5, 0.5, 0.5) to the zone-boundary point k = (0.5, 0.5, 0). The least direct gap lies at the zone-boundary point k = (0.5, 0.5, 0). Here k is in the reciprocal axes of the conventional cell."]}, "run_times": {"relaxation_and_ground_state": ["The learned potential PET-MAD, first guess at the structure, which DFT may not use (32 atoms): 22 s on 4 vCPUs (Intel Xeon).", "r²SCAN+rVV10 single point (32 atoms, 45 k-points, spin-polarised): 3 s on one H100 GPU.", "r²SCAN+rVV10 relaxation (32 atoms, 45 k-points, 12 steps): 25 s on 16 vCPUs (AMD EPYC).", "r²SCAN+rVV10 relaxation (32 atoms, 144 k-points, 2 steps): 3 s on one H100 GPU.", "r²SCAN+rVV10 single point with band energies, 2 runs (32 atoms, 45 k-points): 33 s (bands at 148 k-points) and 37 s (bands at 30 k-points) on 4 vCPUs.", "r²SCAN+rVV10 single point with band energies (32 atoms, 45 k-points, bands at 68 k-points): 3 s on one H100 GPU.", "Together these used 13 vCPU-minutes and 9 s of an H100."]}}